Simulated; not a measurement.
{"formula": "Mg2Ir5CuB2", "space_group": "P4/mbm", "property": "relaxed structure and formation energy", "method": {"name": "r²SCAN", "program": "our DFT code", "known_error": "On alloys and other crystals with few anions or none in our tests, it missed measured formation enthalpies by 0.05 eV per atom and volumes by 1.5% on average. Its competing phases and elements may have used one too. Put on one zero, their energies agreed within 0.13 meV per atom in nine of ten, but about one magnetic run in fifty ended in another state."}, "notes": ["A learned potential took the relaxation's first steps, and DFT finished it. No distortion of lower symmetry was looked for, except any that an order of spins or orbitals brings, so the crystal may be unstable against one.", "The values with spin–orbit coupling rest on a further run, with no atom moved. All the others leave it out. In our tests on six compounds, our DFT code and VASP differed by 0.01 eV per atom on average in the coupling's effect on the formation energy.", "The hull is built from a list of measured and predicted phases of these elements, in the same method. Most of those were relaxed by a learned potential and then loosely by DFT, which in a few left the potential's cell as it was.", "In our tests the cohesive energies of 22 transition metals missed by 0.4 eV per atom on average, and a compound carries its elements' errors in proportion.", "The states at the Fermi level are averaged over about 0.1 eV.", "A label such as Ir1 counts that element's sites, in the structure's order.", "The formation energy is relative to hcp Mg, fcc Ir, fcc Cu and α-rhombohedral B.", "Our list of phases has no other structure of this formula, so none was compared."], "caution": "Some of these results are doubtful; see the notes after them.", "values": {"formation_energy_eV_per_atom": -0.422, "energy_above_hull_meV_per_atom": 0, "cohesive_energy_eV_per_atom": 5.95, "band_gap_eV": 0.0, "states_at_fermi_level_per_eV_per_atom": 0.38, "unenhanced_sommerfeld_coefficient_mJ_per_K2_per_mol_of_atoms": 0.89, "density_g_per_cm3": 14.29, "volume_Å3_per_atom": 12.72, "magnetic_order": "none", "formation_energy_with_spin_orbit_eV_per_atom": -0.4, "band_gap_with_spin_orbit_eV": 0.0, "states_at_fermi_level_with_spin_orbit_per_eV_per_atom": 0.46, "dimensions_of_bonding": 3, "is_polar": false, "nearest_neighbours_Å": {"Ir–B": 2.14, "Ir–Cu": 2.56, "Mg–B": 2.59}, "neighbours": {"Mg": "3 B (1 at 2.59 and 2 at 2.88 Å), 10 Ir (2 at 2.75, 4 at 2.80 and 4 at 2.92 Å) and 2 Mg at 2.91 Å", "Ir1": "4 B at 2.23 Å, 6 Ir (4 at 2.75 and 2 at 2.91 Å) and 4 Mg at 2.75 Å", "Ir2": "2 B at 2.14 Å (86° apart), 2 Cu at 2.56 Å, 6 Ir at 2.75 to 2.98 Å and 4 Mg (2 at 2.80 and 2 at 2.92 Å)", "Cu": "8 Ir at 2.56 Å and 2 Cu at 2.91 Å", "B": "6 Ir (4 at 2.14 and 2 at 2.23 Å) and 3 Mg (1 at 2.59 and 2 at 2.88 Å)"}, "shortest_distances_of_other_pairs_Å": {"Mg–Cu": 3.45}, "lowest_mixture_of_other_formulas": [{"formula": "Mg6Ir11B6", "space_group": "Pmmm", "share_of_atoms": 0.767, "formation_energy_eV_per_atom": -0.522, "structure_is_by_analogy": true}, {"formula": "Ir", "share_of_atoms": 0.133}, {"formula": "Cu", "share_of_atoms": 0.1}], "energy_above_that_mixture_meV_per_atom": -21}, "structure": {"cell": {"a": 9.352, "c": 2.909}, "sites": [["Mg", "4g", 0.1767, 0.6767, 0], ["Ir", "2c", 0, 0.5, 0.5], ["Ir", "8j", 0.0705, 0.2144, 0.5], ["Cu", "2a", 0, 0, 0], ["B", "4g", 0.3722, 0.8722, 0]], "relaxed_in": "r²SCAN", "before_relaxation": {"source": "a calculated one from the Open Quantum Materials Database", "space_group": "P4/mbm", "cell": {"a": 9.443, "c": 2.922}, "sites": [["Mg", "4g", 0.177, 0.677, 0], ["Ir", "2c", 0, 0.5, 0.5], ["Ir", "8j", 0.0699, 0.2146, 0.5], ["Cu", "2a", 0, 0, 0], ["B", "4g", 0.3724, 0.8724, 0]]}}, "notes_on_the_results": {"notes": ["In a separate calculation of its elastic constants at 0 K, a strain lowered the structure's energy, so it came out mechanically unstable. These values are for it undistorted.", "The relaxed crystal is itself among the listed phases, one from Alexandria.", "No lower state came from starting with parallel spins."]}, "run_times": {"relaxation_and_ground_state": ["The learned potential PET-MAD, first guess at the structure, which DFT may not use (20 atoms): 15 s on 4 vCPUs (AMD EPYC).", "Our DFT code, r²SCAN single point, 4 runs (20 atoms): from 16 s (126 k-points, light settings) to 31 s (126 k-points, spin-polarised, light settings) on 4 vCPUs (AMD EPYC), summing to 96 s.", "Our DFT code, r²SCAN single point (20 atoms, 352 k-points): 11 s on 16 vCPUs (AMD EPYC).", "Our DFT code, r²SCAN relaxation, 2 runs (20 atoms): 12 s (144 k-points, 5 steps) and 20 s (352 k-points, 4 steps) on 16 vCPUs.", "Our DFT code, r²SCAN single point with band energies (20 atoms, 162 k-points, bands at 120 k-points): 17 s on 16 vCPUs (AMD EPYC).", "Our DFT code, r²SCAN single point with density of states (20 atoms, 90 k-points, 720-point k-mesh for the density of states): 14 s on 16 vCPUs (AMD EPYC).", "Our DFT code, r²SCAN+SOC single point with density of states (20 atoms, 90 k-points, 720-point k-mesh for the density of states): 57 s on 16 vCPUs (AMD EPYC).", "Together these used 42 vCPU-minutes."]}}